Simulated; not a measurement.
{"formula": "YCuS2", "space_group": "P2_12_12_1", "property": "band gap", "method": {"name": "HSE06, without phonons or spin–orbit coupling, but for the values that name the coupling", "program": "dft", "known_error": "In our tests on 80 compounds of Cu or Ag, HSE06 missed the measured gap by 0.35 eV on average, and was usually too narrow."}, "caution": "The crystal's structure or ground state is in some doubt; see the notes after the results.", "values": {"band_gap_eV": 2.1, "gap_type": "direct", "valence_top_at": "Γ", "conduction_bottom_at": "Γ", "least_direct_gap_eV": 2.1, "band_gap_with_spin_orbit_eV": 2.09}, "structure": {"cell": {"a": 4.21, "b": 6.058, "c": 12.557}, "sites": [["Y", "4a", 0.2272, 0.1864, 0.1233], ["Cu", "4a", 0.0061, 0.311, 0.6286], ["S", "4a", 0.2266, 0.1126, 0.7766], ["S", "4a", 0.2331, 0.5242, 0.9803]], "relaxed_in": "r²SCAN", "starting_structure": "a calculated one from the Materials Cloud three-dimensional crystals database, as copied in the data set Massive Atomic Diversity"}, "ground_state": {"method": "r²SCAN", "program": "dft", "energy_above_hull_meV_per_atom": 52, "band_gap_eV": 1.34, "magnetic_order": "none"}, "notes_on_the_results": {"notes": ["The gap with spin–orbit coupling is HSE06's, less the 0.01 eV that the coupling takes from the gap in r²SCAN on this structure.", "The remaining notes are on the crystal's structure and ground state.", "The crystal lies 52 meV per atom above another structure of this formula, one from the Materials Project in space group Pnma."]}, "run_times": {"this_property": ["HSE06 single point with band energies (16 atoms, 64 k-points, bands at 2 k-points): 2.5 min on 16 vCPUs (AMD EPYC).", "r²SCAN+SOC single point with band energies (16 atoms, 30 k-points, with a search for the band edges): 8.8 min on 16 vCPUs (Intel Xeon).", "Together these used 3.0 vCPU-hours.", "Of these, the runs added for a study of the band edges with spin–orbit coupling used 2.3 vCPU-hours."]}}